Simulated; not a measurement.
{"formula": "LiScO2", "space_group": "I4_1/amd", "property": "Bader charges", "method": {"name": "r²SCAN, with Bader's analysis of the density", "program": "our DFT code", "known_error": "In our tests on over 100 crystals, our DFT code's and VASP's mean charges of an element differed by 0.01 e in the median, and by about 0.3 e at most, in perchlorates, where our DFT code's match a calculation with all the electrons."}, "notes": ["A Bader charge is not an oxidation state: in a salt it's usually smaller, and in an alloy it also counts how the atoms share the space.", "Our own script averages the atoms' charges, and gives any maximum of the density on a bond between two like atoms of a non-metal or metalloid to those atoms.", "The remaining notes are on the crystal's structure and ground state.", "The gap in r²SCAN is typically 20 to 30% too narrow, by our tests."], "caution": "The crystal's structure or ground state is in some doubt; see the notes after the results.", "values": {"mean_charges_e": {"Li": 0.9, "Sc": 2.06, "O": -1.48}, "mean_basin_volumes_Å3": {"Li": 3.1, "Sc": 8.1, "O": 14.6}}, "structure": {"origin_choice": 2, "cell": {"a": 4.18, "c": 9.277}, "sites": [["Li", "4a", 0, 0.75, 0.125], ["Sc", "4b", 0, 0.25, 0.375], ["O", "8e", 0, 0.25, 0.1461]], "relaxed_in": "r²SCAN", "starting_structure": "a calculated one from the Materials Project"}, "ground_state": {"method": "r²SCAN", "program": "our DFT code", "energy_above_hull_meV_per_atom": 0, "magnetic_order": "none"}, "notes_on_the_results": {"notes": ["The remaining notes are on the crystal's structure and ground state.", "Learned potentials relaxed some other structures of this formula and put them higher, and DFT didn't calculate them, so one may still be lower."]}, "run_times": {"this_property": ["Our DFT code, r²SCAN single point with Bader charges (8 atoms, 512 k-points): 7 s on 4 vCPUs (AMD EPYC)."]}}